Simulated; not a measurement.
{"property": "binding energies and charge levels of a defect pair", "host": "4H-SiC", "formula": "SiC", "space_group": "P6_3mc", "defect": "B on a site of Si next to Cl on a site of C", "symbol": "B_Si–Cl_C", "method": "The defects' values and the gaps are calculated by DFT, and not measured. The main ones are the hybrid HSE06's, with r²SCAN's beside them where those were obtained. The program is the DFT code, a plane-wave PAW code, at 420 eV, with one mean-value k-point in each supercell. In every functional the cell is held at r²SCAN's lattice, and the host's sites and the distances between them are r²SCAN's. At each charge r²SCAN relaxed many starts in the small cell (sites, bonds made or broken, spins and random moves), and the best of those in the main cell. HSE06 then relaxed the best few at the charges that might be stable, with further starts where a carrier might settle on one atom. In the main cell the lowest states' energies add r²SCAN's change from that k-point to a 2×2×2 mesh. Charged cells have Kumagai and Oba's correction (Phys. Rev. B 89, 195205), by our own code, with the static permittivity. Band edges are the perfect crystal's in the same functional, a hybrid's from a coarse mesh plus r²SCAN's change to a fine one, and they aren't shifted to the measured gap. As a check of the size, r²SCAN's lowest structures were relaxed again in the large cell. There is no spin–orbit coupling, dispersion term or vibrational energy. Each run's spin is collinear and fixed. Open shells with no net spin were tried only on dangling bonds in a covalent crystal, or where some moments had turned over by themselves. Holes on separate anions were mostly tried only with parallel spins, so their net spin is undecided.", "known_error": "Against 60 measured levels of pairs, most of them in Si and none a deep one in an oxide, this method's HSE06 missed by 0.09 eV on average and by at most 0.42, so close levels or spins may be in the wrong order, and 14 of the 60 came out metastable or at or beyond a band's edge. Against 18 measured binding energies HSE06 missed by 0.21 eV on average and by at most 0.74, nearly always binding too strongly. Other functionals' values weren't checked against measurements. Levels in wide-gap oxides and nitrides are probably less sure, since they move with the share of exact exchange. The large cell moved about 95% of r²SCAN's levels and bindings by 0.09 eV or less, though it tends to move a layered host's further. Searching 61 defects again, with three times the random moves, found a lower state in HSE06 for 5 of them, by 0.2 to 0.5 eV, and at 7 of 183 stable charges.", "definitions": "The two parts are nearest neighbours of their kinds of site, and an interstitial lies beside its partner or on an atom beside it. A binding energy is the separate parts' energy less the pair's, so it's positive where they attract. At a fixed charge the parts share it in the cheapest way that their counted states allow, which may leave a hole (h⁺) or an electron (e⁻) to the crystal. At a given Fermi level each has its own stable charge, and electrons come and go at that level. A neutral defect is the lowest of its neutral state and its charged ones with their carriers given to the crystal, at the band's edge or self-trapped. Each charge has the lowest sites, shape and spin that were found for it, so a level may join states on unlike sites. Levels are thermodynamic. Stable charges, structures and unlabelled values are HSE06's. A level at or just beyond an edge is of a localised state, and may lie inside the real gap, above all where HSE06's is too narrow. Another functional's values are for the same charges, from its own valence band, and may lie outside its own gap. They're left out where no such state was obtained in it, or its lowest isn't counted. A state isn't counted if a carrier has over 30% of its weight spread on the far half of the atoms, so shallow, hydrogen-like levels are missing, and such a donor or acceptor shows as charged across the gap. Nor is one in which the host breaks down at an extreme charge, by joining its anions with more holes than the parts bring or by further atoms leaving their sites, though most that have a milder charge's shape do count, as do most pairs with v_O at +2. Such states weren't searched in full. A state's energy is its cell's less the perfect cell's, with its electrons exchanged at the valence band's top and no reservoir for its atoms. Its nearest atoms are in Å from its middle. An atom's moment is the spin in its share of the cell, which can be a neighbour's dangling bond's. A small v is a vacancy.", "notes_with_values_in_HSE06_unless_they_name_another_method": ["Some of these results are doubtful; see the notes after them."], "band_gap_eV": {"HSE06": 3.14, "r2SCAN": 2.6}, "binding_energies": {"at_fixed_charge": [{"reaction": "B_Si(-1) + Cl_C(+3) → B_Si–Cl_C(+2)", "binding_eV": {"HSE06": 2.99, "r2SCAN": 3.0, "r2SCAN_in_the_large_cell": 2.94}}, {"reaction": "B_Si(-1) + Cl_C(+2) → B_Si–Cl_C(+1)", "binding_eV": {"HSE06": 2.56, "r2SCAN": 2.56, "r2SCAN_in_the_large_cell": 2.52}}, {"reaction": "B_Si(-1) + Cl_C(+1) → B_Si–Cl_C(0)", "binding_eV": {"HSE06": 2.18, "r2SCAN": 2.18, "r2SCAN_in_the_large_cell": 2.17}}, {"reaction": "B_Si(-1) + Cl_C(0) → B_Si–Cl_C(-1)", "binding_eV": {"HSE06": 1.64, "r2SCAN": 1.65, "r2SCAN_in_the_large_cell": 1.68}}], "by_fermi_level_in_HSE06": [{"fermi_level": "the valence band's top", "reaction": "B_Si(0) + Cl_C(+3) + e⁻ → B_Si–Cl_C(+2)", "binding_eV": {"HSE06": 2.7}}, {"fermi_level": "mid-gap", "reaction": "B_Si(-1) + Cl_C(+3) → B_Si–Cl_C(+2)", "binding_eV": {"HSE06": 2.99}}, {"fermi_level": "the conduction band's bottom", "reaction": "B_Si(-1) + Cl_C(-1) → B_Si–Cl_C(-1) + e⁻", "binding_eV": {"HSE06": 1.31}}], "between_neutral_defects_in_HSE06": {"binding_eV": {"HSE06": 4.4}, "with_their_carriers_in_the_crystal": []}, "further_apart_in_r2SCAN": {"charge": 2, "about": "Some pairings beyond nearest neighbours, on the nearest pair's kinds of site, each relaxed once at its spin, with no search. A negative energy means that it's bound more strongly.", "pairings": [{"sites_apart_Å": 3.61, "energy_above_the_nearest_pair_eV": {"r2SCAN": 1.91}}]}}, "stable_charges_in_HSE06": [2, 1, 0, -1], "charge_transition_levels": [{"transition": "(+2/+1)", "above_valence_band_eV": {"HSE06": 2.25, "r2SCAN": 1.77, "r2SCAN_in_the_large_cell": 1.75}, "below_conduction_band_in_HSE06_eV": 0.89}, {"transition": "(+1/0)", "above_valence_band_eV": {"HSE06": 2.57, "r2SCAN": 2.15, "r2SCAN_in_the_large_cell": 2.13}, "below_conduction_band_in_HSE06_eV": 0.57}, {"transition": "(0/-1)", "above_valence_band_eV": {"HSE06": 3.06, "r2SCAN": 2.56, "r2SCAN_in_the_large_cell": 2.5}, "below_conduction_band_in_HSE06_eV": 0.08}], "parts_alone": {"B_Si": {"stable_charges_in_HSE06": [0, -1], "charge_transition_levels": [{"transition": "(0/-1)", "above_valence_band_eV": {"HSE06": 0.29}, "below_conduction_band_in_HSE06_eV": 2.85}], "levels_at_or_just_beyond_an_edge_in_HSE06": [{"transition": "(+1/0)", "above_valence_band_eV": {"HSE06": -0.08}, "below_conduction_band_in_HSE06_eV": 3.22}]}, "Cl_C": {"stable_charges_in_HSE06": [3, 2, 1, 0, -1], "charge_transition_levels": [{"transition": "(+3/+2)", "above_valence_band_eV": {"HSE06": 1.83, "r2SCAN": 1.32, "r2SCAN_in_the_large_cell": 1.33}, "below_conduction_band_in_HSE06_eV": 1.31}, {"transition": "(+2/+1)", "above_valence_band_eV": {"HSE06": 2.19, "r2SCAN": 1.77, "r2SCAN_in_the_large_cell": 1.77}, "below_conduction_band_in_HSE06_eV": 0.95}, {"transition": "(+1/0)", "above_valence_band_eV": {"HSE06": 2.52, "r2SCAN": 2.04, "r2SCAN_in_the_large_cell": 2.02}, "below_conduction_band_in_HSE06_eV": 0.62}, {"transition": "(0/-1)", "above_valence_band_eV": {"HSE06": 2.81, "r2SCAN": 2.4, "r2SCAN_in_the_large_cell": 2.4}, "below_conduction_band_in_HSE06_eV": 0.33}]}}, "states": [{"method": "HSE06, with r²SCAN's change to the finer mesh in its energy", "charge": 2, "stable_for_fermi_levels_eV": [0.0, 2.25], "net_spin_μB": 0, "structure": "One B lies 0.50 Å from a 4-fold site of Si, with 3 C at 1.64 to 1.65 Å. One Cl lies on a 4-fold site of C, with 3 Si at 2.24 to 2.25 Å and 1 B at 2.37 Å. Those two atoms are 2.37 Å apart.", "energy_eV": {"HSE06": -348.195}, "of_which_Kumagai_Oba_correction_eV": 0.662, "nearest_atoms": ["B 0.96 -0.56 0.40", "Cl -0.96 0.56 -0.40", "C 2.02 0.46 -0.33", "C 0.60 -1.98 -0.33", "C 0.60 -0.35 1.99", "Si -0.99 2.67 0.34", "Si -2.81 -0.48 0.34", "Si -0.99 0.57 -2.65"], "next_state_found": {"method": "HSE06, with r²SCAN's change to the finer mesh in its energy", "higher_by_eV": {"HSE06": 0.03}, "net_spin_μB": 0, "structure": "One B lies 0.49 Å from a 4-fold site of Si, with 3 C at 1.64 to 1.66 Å. One Cl lies on a 4-fold site of C, with 3 Si at 2.24 to 2.29 Å and 1 B at 2.37 Å. Those two atoms are 2.37 Å apart."}}, {"method": "HSE06, with r²SCAN's change to the finer mesh in its energy", "charge": 1, "stable_for_fermi_levels_eV": [2.25, 2.57], "net_spin_μB": 1, "structure": "One Cl lies on a 4-fold site of C, with 3 Si at 2.20 to 2.49 Å and 1 B at 2.36 Å. One B lies 0.48 Å from a 4-fold site of Si, with 3 C at 1.64 to 1.65 Å. Those two atoms are 2.36 Å apart. Its largest moments, in μB, are 0.32 on Si.", "energy_eV": {"HSE06": -345.941}, "of_which_Kumagai_Oba_correction_eV": 0.183, "nearest_atoms": ["Cl 0.00 -1.11 -0.40", "B 0.00 1.11 0.40", "C -1.41 1.52 -0.33", "C 1.41 1.52 -0.33", "C 0.00 0.71 1.99", "Si -1.79 -2.17 0.33", "Si 0.00 -1.13 -2.60", "Si 2.02 -2.30 0.43"], "next_state_found": {"method": "HSE06, with r²SCAN's change to the finer mesh in its energy", "higher_by_eV": {"HSE06": 0.02}, "net_spin_μB": 1, "structure": "One Cl lies on a 4-fold site of C, with 3 Si at 2.20 to 2.51 Å and 1 B at 2.35 Å. One B lies 0.48 Å from a 4-fold site of Si, with 3 C at 1.64 to 1.65 Å. Those two atoms are 2.35 Å apart. Its largest moments, in μB, are 0.33 on Si."}}, {"method": "HSE06, with r²SCAN's change to the finer mesh in its energy", "charge": 0, "stable_for_fermi_levels_eV": [2.57, 3.06], "net_spin_μB": 0, "structure": "One Cl lies on a 4-fold site of C, with 3 Si at 2.19 to 2.62 Å and 1 B at 2.35 Å. One B lies 0.49 Å from a 4-fold site of Si, with 3 C at 1.64 to 1.65 Å. Those two atoms are 2.35 Å apart. Of the host's other atoms, these have drawn together: Si–Si from 3.08 to 2.49 Å, Si–Si from 3.08 to 2.49 Å and Si–Si from 3.08 to 2.47 Å.", "energy_eV": {"HSE06": -343.368}, "of_which_Kumagai_Oba_correction_eV": 0, "nearest_atoms": ["Cl 0.00 -1.11 -0.39", "B 0.00 1.11 0.39", "C -1.41 1.52 -0.33", "C 1.42 1.52 -0.33", "C 0.00 0.71 1.99", "Si 0.00 -1.13 -2.58", "Si -1.78 -2.16 0.32", "Si 2.13 -2.36 0.48"], "next_state_found": {"method": "HSE06, with r²SCAN's change to the finer mesh in its energy", "higher_by_eV": {"HSE06": 0.16}, "net_spin_μB": 0, "structure": "One B lies 0.47 Å from a 4-fold site of Si, with 3 C at 1.64 to 1.66 Å. One Cl lies on a 4-fold site of C, with 3 Si at 2.20 to 2.63 Å and 1 B at 2.35 Å. Those two atoms are 2.35 Å apart. Of the host's other atoms, these have drawn together: Si–Si from 3.08 to 2.46 Å and Si–Si from 3.08 to 2.48 Å."}}, {"method": "HSE06, with r²SCAN's change to the finer mesh in its energy", "charge": -1, "stable_for_fermi_levels_eV": [3.06, 3.14], "net_spin_μB": 1, "structure": "One B lies 0.45 Å from a 4-fold site of Si, with 3 C at 1.65 Å. One Cl lies on a 4-fold site of C, with 3 Si at 2.14 to 2.62 Å and 1 B at 2.30 Å. Those two atoms are 2.30 Å apart. Of the host's other atoms, these have drawn together: Si–Si from 3.08 to 2.48 Å, Si–Si from 3.08 to 2.50 Å and Si–Si from 3.08 to 2.50 Å. Its largest moments, in μB, are 0.30 on Si.", "energy_eV": {"HSE06": -340.312}, "of_which_Kumagai_Oba_correction_eV": 0.124, "nearest_atoms": ["B 0.94 -0.54 0.39", "Cl -0.94 0.54 -0.39", "C 0.62 -1.99 -0.32", "C 2.04 0.47 -0.32", "C 0.63 -0.35 2.00", "Si -2.71 -0.44 0.31", "Si -0.97 0.57 -2.83", "Si -0.97 3.01 0.48"], "next_state_found": {"method": "HSE06, with r²SCAN's change to the finer mesh in its energy", "higher_by_eV": {"HSE06": 0.19}, "net_spin_μB": 1, "structure": "One Cl lies on a 4-fold site of C, with 1 B at 2.30 Å, 3 Si at 2.38 to 2.41 Å and 3 C at 2.98 to 3.00 Å. One B lies 0.44 Å from a 4-fold site of Si, with 3 C at 1.65 Å. Those two atoms are 2.30 Å apart. Its largest moments, in μB, are 0.28 on Si, 0.26 on Si and -0.25 on Si."}}, {"method": "HSE06, with r²SCAN's change to the finer mesh in its energy", "charge": -2, "stable_for_fermi_levels_eV": null, "net_spin_μB": 0, "structure": "One B lies 0.43 Å from a 4-fold site of Si, with 3 C at 1.65 to 1.66 Å. One Cl lies on a 4-fold site of C, with 3 Si at 2.12 to 2.63 Å and 1 B at 2.26 Å. Those two atoms are 2.26 Å apart. Of the host's other atoms, these have drawn together: Si–Si from 3.08 to 2.49 Å, Si–Si from 3.08 to 2.51 Å, Si–Si from 3.08 to 2.51 Å, Si–Si from 3.08 to 2.49 Å and Si–Si from 3.08 to 2.51 Å, and 1 more pairs.", "energy_eV": {"HSE06": -337.143}, "of_which_Kumagai_Oba_correction_eV": 0.463}, {"method": "HSE06, with r²SCAN's change to the finer mesh in its energy", "charge": -3, "stable_for_fermi_levels_eV": null, "net_spin_μB": 1, "structure": "One B lies 0.37 Å from a 4-fold site of Si, with 3 C at 1.67 Å and 1 Cl at 2.16 Å. One Cl lies on a 4-fold site of C, with 1 B at 2.16 Å, 3 Si at 2.32 to 2.62 Å and 3 C at 2.92 to 2.95 Å. Those two atoms are 2.16 Å apart. Of the host's other atoms, these have drawn together: Si–Si from 3.08 to 2.50 Å, Si–Si from 3.08 to 2.51 Å, Si–Si from 3.08 to 2.51 Å, Si–Si from 3.08 to 2.50 Å and Si–Si from 3.08 to 2.52 Å, and 1 more pairs. Its largest moments, in μB, are 0.24 on Si.", "energy_eV": {"HSE06": -333.247}, "of_which_Kumagai_Oba_correction_eV": 1.1}], "search": {"charges_tried": [-4, -3, -2, -1, 0, 1, 2, 3, 4], "r2SCAN_relaxations_in_the_small_cell": 388, "r2SCAN_relaxations_in_the_main_cell": 44, "HSE06_relaxations": 21}, "host_crystal": {"lattice": "relaxed in r²SCAN", "primitive_cell_Å": ["3.0775 0.0000 0.0000", "-1.5388 2.6652 0.0000", "0.0000 0.0000 10.0765"], "atoms_Å": ["Si 0.0000 0.0000 10.0762", "Si 0.0000 0.0000 5.0380", "Si 0.0000 1.7768 2.5194", "Si 1.5388 0.8884 7.5577", "C 0.0000 0.0000 1.8885", "C 0.0000 0.0000 6.9268", "C 0.0000 1.7768 4.4143", "C 1.5388 0.8884 9.4526"], "static_permittivity_in_r2SCAN_xx_yy_zz": [9.7, 9.7, 10.4], "supercells": {"small": {"atoms": 96, "nearest_image_Å": 10.7}, "main": {"atoms": 160, "nearest_image_Å": 12.3, "matrix": [[0, 4, 0], [2, -1, -1], [-5, -2, 0]], "k_point": [0.188, 0.145, 0.25]}, "large": {"atoms": 320, "nearest_image_Å": 15.9}}}, "notes_on_the_results": {"notes_with_values_in_HSE06_unless_they_name_another_method": ["Cl_C(+1) has another spin within 0.1 eV, so its spin is undecided."]}, "run_times": ["search of many r²SCAN relaxations, four at a time, in the small cell, 14 runs (96 atoms): 255 to 1,176 s each on 16 vCPUs (AMD EPYC).", "r²SCAN relaxation, in the main cell, 46 runs: 28 to 169 s each on 8 vCPUs (AMD EPYC).", "HSE06 band edges, in the primitive cell (8 atoms): 8 s on 32 vCPUs (AMD EPYC).", "r²SCAN band edges, in the primitive cell, 2 runs (8 atoms): 6 to 10 s each on 32 vCPUs (AMD EPYC).", "HSE06 relaxation, in the main cell, 22 runs: 5 to 11 s each on one H100.", "r²SCAN single point, in the main cell on 2×2×2 k-points, 33 runs: 30 to 96 s each on 16 vCPUs (AMD EPYC).", "r²SCAN single point, in the main cell, 13 runs: 20 to 58 s each on 8 vCPUs (AMD EPYC).", "r²SCAN relaxation, in the large cell: 31 s on 32 vCPUs (AMD EPYC).", "r²SCAN relaxation, in the large cell, 5 runs: 5 to 8 s each on one H100."]}